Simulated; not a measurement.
{"formula": "Ba3O2S", "space_group": "P-3m1", "property": "electric field gradients and quadrupole couplings", "method": {"name": "r²SCAN", "program": "dft", "known_error": "In our tests on 74 crystals, 83 quadrupole couplings of various elements lay typically 10% from the measured ones, and within 25% four times in five, though small ones can be far off."}, "notes": ["The gradients are for atoms at rest. Vzz is the tensor's principal value of largest size. A coupling is the size of eQVzz/h, for the isotope's tabulated quadrupole moment Q (Stone, IAEA, INDC(NDS)-0833, 2021). A site's number counts its element's sites in the structure's order.", "The remaining notes are on the crystal's structure and ground state.", "The gap in r²SCAN is typically 20 to 30% too narrow, by our tests."], "structure": {"cell": {"a": 4.107, "c": 10.147}, "sites": [["Ba", "1a", 0, 0, 0], ["Ba", "2d", "1/3", "2/3", 0.3024], ["O", "2d", "1/3", "2/3", 0.8487], ["S", "1b", 0, 0, 0.5]], "relaxed_in": "r²SCAN", "starting_structure": "a calculated one from the Open Quantum Materials Database"}, "values": {"sites": {"Ba1": {"Vzz_1e21_V_per_m2": 7.43, "asymmetry": 0.0, "isotope": "137Ba", "quadrupole_coupling_size_MHz": 42.4, "highest_NQR_line_MHz": 21.2}, "Ba2": {"Vzz_1e21_V_per_m2": -1.28, "asymmetry": 0.0, "isotope": "137Ba", "quadrupole_coupling_size_MHz": 7.31, "highest_NQR_line_MHz": 3.66}, "O": {"Vzz_1e21_V_per_m2": -0.08, "asymmetry": 0.0, "Vzz_axis": "along c", "isotope": "17O", "quadrupole_coupling_size_MHz": 0.049, "highest_NQR_line_MHz": 0.015}, "S": {"Vzz_1e21_V_per_m2": 1.44, "asymmetry": 0.0, "isotope": "33S", "quadrupole_coupling_size_MHz": 2.41, "highest_NQR_line_MHz": 1.21}}}, "ground_state": {"method": "r²SCAN", "program": "dft", "energy_above_hull_meV_per_atom": 76, "magnetic_order": "none"}, "notes_on_the_results": {"notes": ["By Löwdin's projections, O's p orbital along the axis of Vzz holds 1.67 electrons, and the two across it 1.67 each on average. These counts move charge from anions to cations, so they compare only between sites with like neighbours, and to about 0.03 electron. In our tests an imbalance of under 0.2 electron followed the gradient poorly."]}, "run_times": {"this_property": ["r²SCAN single point with electric field gradients (6 atoms, 243 k-points): 7 s on 4 vCPUs (AMD EPYC).", "r²SCAN single point (6 atoms, 243 k-points): 7 s on 4 vCPUs (AMD EPYC).", "Together these used 56 vCPU-seconds."]}}